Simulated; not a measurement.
{"title": "A matched pair for the selective deposition of Si₃N₄: Si₂Cl₆, with aniline as the inhibitor, on TiN(100) and on Si₃N₄", "precursor": "Si₂Cl₆ [hexachlorodisilane]", "inhibitor": "aniline", "series": ["Selective deposition: each precursor, after aniline, on two surfaces. The first is bare TiN(100), and the second is amorphous Si₃N₄ with 4.3 NH₂ and 4.3 NH per nm²"], "method": "Plane-wave PAW DFT, on periodic slabs. Learned potentials quenched any glass and proposed the poses and paths, and r²SCAN+rVV10 refined the lowest, so it gives the structures, bond lengths and charges. The other functionals' energies are single points on those structures, with hybrids only where the slab has a gap. A lower pose or path may exist, and only a few sorts of first reaction were searched. On a layer those were up to three sorts at what is left of the surface, and one attack on the inhibitor.", "known_errors": "Such calculations failed our test of whether they predict a measured selectivity. A kinetic rule, which we fixed beforehand, turned their energies into a call of growth on one surface, on the other, or with no selectivity. It was right for 22 of 50 published cases (44%), where always saying “no selectivity” is right for 25. Of the 25 selective cases it got 6 and had 3 backwards, and it called 9 of the other 25 selective. Where all the functionals agreed it was right for 19 of 38. On 24 further cases it got 11, as does that same guess. This tests the slabs, the energies and that rule together, and says nothing of any one energy's accuracy. The simpler comparisons of rates that are given here weren't tested themselves, and neither they nor the methods' agreement should be read as a forecast of whether or where a film grows. Each surface is one small, ideal patch, which is taken to stay as it is. A rate is that of the most reactive site that was found, however scarce, so a face with few such sites can seem as reactive as one with many. Steps, grain boundaries, dirt, later reactions, the precursor's decomposition in the gas and the growth of nuclei are left out, so a ratio of first steps' rates isn't a film's selectivity. This method's transition states missed our check against measurements: r²SCAN+rVV10 put 18 of 19, mostly of small molecules on silicon and metals, lower against the gas than experiments do, and was off by 0.38 eV on average (76% of their mean size, or 3.7 decades in a rate at 250 °C), and rev-vdW-DF2 by 0.30 eV (59%). A second check judged r²SCAN+rVV10's mean errors by pass marks that we fixed beforehand. Its measurements are mostly of small molecules, and its desorptions mostly of weakly bound ones, near 200 K. The 55 free-energy barriers to desorption from metals were 22% off, mostly too high, which passes, but is no better than guessing one value for all (rev-vdW-DF2 was 30% off, mostly too low, and misses). Without Au and Ag r²SCAN+rVV10's error is 32%, which would miss. The 31 on bare oxides and graphite were 18% off, which passes (rev-vdW-DF2 was 29% off, and misses). The 20 prefactors of desorption were 1.5 decades off, mostly too high, which only just passes, but is no better than guessing one value for all. The 16 free-energy barriers to a first reaction on metals were 26% off, mostly too low, which misses (rev-vdW-DF2 was 26% off, mostly too low, and misses). The 14 free-energy barriers to a layer's decomposition on metals were 51% off, mostly too high, which misses, and is no better than guessing one value for all (rev-vdW-DF2 was 50% off, and misses). The worst was four times too high, in a perfect layer that left its fragments no free site, and 3 more layers gave no value. The 10 chances that a precursor reacts at a collision were 4.2 decades off, too high in 8, which misses, and is no better than guessing one value for all (rev-vdW-DF2 was 4.0 decades off, too high in 8, and misses). About half of those references are our estimates from the dose that saturates a face, whereas the calculation is for its best site. The 12 chances that H₂ or CH₄ reacts at a collision with a metal were 1.6 decades off, too high in 12, which passes (rev-vdW-DF2 was 1.0 decades off, too high in 10, and passes). The 43 full layers' densities were 27% off, which misses. On metals the outcome was right for 42 of 43 molecules that react on heating, and 18 of 27 that leave whole, which misses. Another 5 of its slowest cases hadn't ended. No rate was checked for a precursor of Mo, Ru or Hf, on a native oxide, or for any precursor on a layer. The Si₃N₄ slab isn't in its lowest form. The values here count from the slab as it was prepared, unless they say otherwise.", "definitions": "Energies are electronic ones, in eV, with no zero-point term. A binding energy, a top and a reaction energy count from the surface and the molecule apart, and are negative where they lie lower. A reaction's top is its highest saddle, or what stands in for one, and its products may lie higher still. Its barrier is that top above the whole molecule's bound state, as it's given. No barrier was searched between that state and the gas or a path's start, so the desorption barrier is taken as the binding's size. A reaction's values are those of the site where its path was followed, and its product may lie lower at another. A table of the fastest reaction's rates takes each method's own fastest at each temperature. But on a layer each reaction's way in from the gas was followed too, and gives the top where it's the harder step. A star marks what is bound to the surface, and ·H a molecule or ligand that has taken up a hydrogen.", "rates": {"about": "Rates are by transition-state theory, from each named method's energies on r²SCAN+rVV10's structures, with a value for each temperature. The spread is the range of the methods' logarithms. rev-vdW-DF2 and optB88-vdW are close kin, so their agreement shows little. Gases are ideal, with their translation, rigid rotation, symmetry number and spin. Calculated vibrations are r²SCAN+rVV10's harmonic ones, of the whole molecule and of the surface's light atoms that it engages. A small imaginary one counts as real, and any under 50 cm⁻¹ is raised to that. Vibrations from the clean face are r²SCAN+rVV10's harmonic ones for the same sort of state without the inhibitor, so they leave out any entropy that crowding takes. Estimated vibrations come from a rule of ours, which turns a gas's rigid motions into soft vibrations and is fitted to calculated ones, so their prefactors are only typical ones. On 919 calculated states, most of them outside that fit, it misses the free energy's thermal part by 12% on average (about 13-fold in a rate at 280 °C), and by far more with bulky ligands, so it's shifted to match a like calculated state where there is one. Every site is taken to cover 0.2 nm², to match the calculated one, to ignore its neighbours and to trap each molecule that strikes it while it's empty. Desorption follows from that by detailed balance. “At once” marks a constant over kT/h, about 10¹³ s⁻¹, where this theory fails and no spread is given. A reaction's rate is how fast an unreacted site is converted for good, if that were its only reaction. A product can fall back until its by-product leaves, or until a further step uses it up, which is assumed to take a second. Only the time that a site spends unreacted is counted, so a rate can exceed that step's. An H atom that splits off an arriving molecule on a metal is assumed not to return. The rate includes the wait for a molecule, so it can't exceed the collisions, and methods that all reach that limit may still differ on the barrier. Tunnelling, other conformers and a weakly bound molecule's free gliding are left out, so the spread isn't the whole error. These are single steps on an ideal face, and not rates of growth.", "celsius": [250, 400, 550], "pressures_Pa": {"precursor": 10, "inhibitor": 100}}, "surfaces": {"TiN(100)": {"is": "bare TiN(100)", "work_function_eV": {"r²SCAN+rVV10": 2.79}}, "Si₃N₄": {"is": "amorphous Si₃N₄ with 4.3 NH₂ and 4.3 NH per nm²", "note": "This is one patch of 1.2 nm² of one glass, whose sites differ from each other and from other patches'. Its top has tetrahedra that share an edge, which may be unusually reactive.", "slab's_band_edges_from_the_vacuum_eV": {"r²SCAN+rVV10": {"highest_filled": -4.53, "lowest_empty": -0.76}, "HSE06-D3(BJ)": {"highest_filled": -5.15, "lowest_empty": -0.75}}}}, "precursor_on_the_clean_surfaces": {"TiN(100)": {"cell": "1.16 nm², 104 atoms before the gas, 3×3 k-points and 510 eV", "doubts": ["Some of these results are doubtful; see the notes after them."], "whole_molecule": {"held_by": "1 bond between its Si and the face's N, 5 bonds between its Cl and the face's Ti and 1 bond between its Si and the face's Ti", "shortest_distances_Å": {"its Si to the face's N": 1.84, "its Cl to the face's Ti": 2.43, "its Si to the face's Ti": 2.7}, "its_most_stretched_bond": "Cl–Si, by 22%", "bader_charge_of_the_bound_molecule_e": -1.15, "binding_energy_eV": {"r²SCAN+rVV10": -3.07, "rev-vdW-DF2": -2.83, "optB88-vdW": -3.08, "spread": "0.25 eV (8%)"}, "vibrations": "calculated", "desorption": {"log10_prefactor_per_second_at_400_C": 17.4, "log10_rate_constant_per_second": {"r²SCAN+rVV10": [-11.0, -4.6, -0.6], "rev-vdW-DF2": [-8.8, 0.8], "optB88-vdW": [-11.2, -4.8, -0.8]}}}, "fastest_reaction_by_r²SCAN+rVV10_at_400_C": {"equation": "Si₂Cl₆ → SiCl₃* + SiCl₃*", "doubts": ["Some of these results are doubtful; see the notes after them."], "sort": "scission of its Si–SiCl₃ bond", "lengths_at_its_top_Å": {"Si–Si, parting": 3.73}, "bader_charge_of_the_gas's_atoms_at_its_end_e": -1.17, "reaction_energy_eV": {"r²SCAN+rVV10": -3.18, "rev-vdW-DF2": -2.89, "optB88-vdW": -3.15, "spread": "0.29 eV (9%)"}, "vibrations": "calculated", "log10_prefactor_per_second_at_400_C": 12.3, "notes_on_the_results": {"doubts": ["By r²SCAN+rVV10 at 400 °C its product mostly falls back, so its rate rests on the assumed further step, and would be higher if that is quicker.", "Its reaction energy is that of a lower form of the product, to which no way was calculated."]}}, "other_reactions": [{"equation": "Si₂Cl₆ → Si(SiCl₃)Cl₂* + Cl*", "doubts": ["Some of these results are doubtful; see the notes after them."], "r²SCAN+rVV10": {"reaction_energy_eV": -2.94}, "notes_on_the_results": {"doubts": ["At 400 °C its product mostly falls back.", "Another proposed path, which might be lower, came to nothing in DFT.", "Its product is only a shoulder just past the saddle, and no settled form of it was found.", "Its top has no imaginary vibration among the atoms that were moved, so it's very flat, or needs more of the face to move."]}}], "notes_on_the_results": {"doubts": ["The bound molecule has a bond far longer than in the gas (Cl–Si, by 22%), so it's only loosely called whole."]}}, "Si₃N₄": {"cell": "1.16 nm², 105 atoms before the gas, 1×1 k-points and 510 eV", "doubts": ["Some of these results are doubtful; see the notes after them."], "whole_molecule": {"held_by": "1 bond between its Si and the face's N and 4 hydrogen bonds between its Cl and the face's H", "shortest_distances_Å": {"its Si to the face's N": 1.72, "its Cl to the face's H": 2.25}, "its_most_stretched_bond": "Si–Cl, by 13%", "bader_charge_of_the_bound_molecule_e": -0.1, "binding_energy_eV": {"r²SCAN+rVV10": -1.27, "rev-vdW-DF2": -1.15, "optB88-vdW": -1.36, "HSE06-D3(BJ)": -1.56, "ωB97M-V": -1.38, "spread": "0.41 eV (32%)"}, "vibrations": "calculated", "desorption": {"log10_prefactor_per_second_at_400_C": 19.0, "log10_rate_constant_per_second": {"r²SCAN+rVV10": [8.1, 10.6, 12.1], "rev-vdW-DF2": [9.2, 11.4, 12.8], "optB88-vdW": [7.2, 9.8, 11.5], "HSE06-D3(BJ)": [5.4, 8.4, 10.3], "ωB97M-V": [7.0, 9.7, 11.4], "spread": [3.0, 2.5]}}}, "fastest_reaction_by_r²SCAN+rVV10_at_400_C": {"equation": "N–H* + Si₂Cl₆ → N–Si(SiCl₃)Cl₂* + HCl", "sort": "exchange of its Cl with the face's N–H", "lengths_at_its_top_Å": {"N–H, parting": 1.28, "Si–Cl, parting": 2.27, "Si–N, forming": 1.82}, "desorption_barrier_of_the_by_product_eV": {"r²SCAN+rVV10": 0.9, "rev-vdW-DF2": 0.81, "optB88-vdW": 0.85, "HSE06-D3(BJ)": 0.93, "ωB97M-V": 0.88, "spread": "0.12 eV (13%)"}, "vibrations": "calculated", "log10_prefactor_per_second_at_400_C": 12.6, "notes_on_the_results": {"doubts": ["At its path's end the HCl has given its proton to another atom, so its desorption energy includes its forming again."]}}, "other_reactions": [{"equation": "N–H* + Si₂Cl₆ → N–SiCl₃* + SiHCl₃"}], "notes_on_the_results": {"doubts": ["One of the face's protons moved to, or well towards, another atom under the bound molecule. The binding includes that, and no barrier to it was searched for."]}}}, "inhibitor_on_the_clean_surfaces": {"TiN(100)": {"cell": "1.16 nm², 104 atoms before the gas, 3×3 k-points and 510 eV", "whole_molecule": {"held_by": "1 bond between its N and the face's Ti", "shortest_distances_Å": {"its N to the face's Ti": 2.37}, "bader_charge_of_the_bound_molecule_e": -0.05, "binding_energy_eV": {"r²SCAN+rVV10": -1.35, "rev-vdW-DF2": -1.16, "optB88-vdW": -1.31, "spread": "0.19 eV (14%)"}, "vibrations": "calculated", "desorption": {"log10_prefactor_per_second_at_400_C": 17.4, "log10_rate_constant_per_second": {"r²SCAN+rVV10": [5.7, 8.3, 9.9], "rev-vdW-DF2": [7.5, 9.7, 11.1], "optB88-vdW": [6.0, 8.6, 10.2], "spread": [1.8, 1.4, 1.2]}}}, "fastest_reaction_by_r²SCAN+rVV10_at_400_C": {"equation": "aniline → NHPh* + H*, by N–H scission, with the H going to the face's N", "doubts": ["Some of these results are doubtful; see the notes after them."], "sort": "scission of its N–H bond at the face's N", "lengths_at_its_top_Å": {"N–H, parting": 1.37, "H–N, forming": 1.25}, "bader_charge_of_the_gas's_atoms_at_its_end_e": -0.31, "vibrations": "calculated and estimated", "log10_prefactor_per_second_at_400_C": 12.8, "notes_on_the_results": {"doubts": ["By r²SCAN+rVV10 at 400 °C its H could return within a second, so its rate holds only if that H is carried off."]}}, "other_reactions": [{"equation": "aniline → C₆H₆N* + H*, by C–H scission, on the face's metal atoms", "doubts": ["Some of these results are doubtful; see the notes after them."], "notes_on_the_results": {"doubts": ["Its reaction energy is that of a lower form of the product, to which no way was calculated."]}}, {"equation": "aniline → C₆H₆N* + H*, by C–H scission, with the H going to the face's N", "notes_on_the_results": {"doubts": ["At 400 °C its product mostly falls back."]}}]}, "Si₃N₄": {"cell": "1.16 nm², 105 atoms before the gas, 1×1 k-points and 510 eV", "whole_molecule": {"held_by": "1 hydrogen bond between its H and the face's N", "shortest_distances_Å": {"its H to the face's N": 2.11}, "bader_charge_of_the_bound_molecule_e": -0.02, "binding_energy_eV": {"r²SCAN+rVV10": -0.89, "rev-vdW-DF2": -0.82, "optB88-vdW": -0.97, "HSE06-D3(BJ)": -0.98, "ωB97M-V": -0.91, "spread": "0.16 eV (18%)"}, "vibrations": "calculated", "desorption": {"log10_prefactor_per_second_at_400_C": 16.9, "log10_rate_constant_per_second": {"r²SCAN+rVV10": [9.6, 11.3, 12.3], "rev-vdW-DF2": [10.3, 11.8, 12.7], "optB88-vdW": [8.8, 10.6, 11.7], "HSE06-D3(BJ)": [8.8, 10.6, 11.7], "ωB97M-V": [9.4, 11.1, 12.2], "spread": [1.5, 1.2, 1.0]}}}, "fastest_reaction_by_r²SCAN+rVV10_at_400_C": {"equation": "NH₂* + aniline → NHPh* + NH₃", "sort": "condensation of its N–H with the face's N–H group", "lengths_at_its_top_Å": {"N–H, parting": 1.7, "H–N, forming": 1.06, "Si–N, forming": 2.51}, "reaction_energy_with_the_by_product_in_the_gas_eV": {"r²SCAN+rVV10": -0.27, "rev-vdW-DF2": -0.25, "optB88-vdW": -0.33, "HSE06-D3(BJ)": -0.35, "ωB97M-V": -0.32, "spread": "0.10 eV (37%)"}, "desorption_barrier_of_the_by_product_eV": {"r²SCAN+rVV10": 0.51, "rev-vdW-DF2": 0.48, "optB88-vdW": 0.54, "HSE06-D3(BJ)": 0.51, "ωB97M-V": 0.5, "spread": "0.06 eV (12%)"}, "vibrations": "calculated and estimated", "log10_prefactor_per_second_at_400_C": 11.5}, "other_reactions": [{"equation": "aniline → NHPh* + H*, by N–H scission, opening one of the face's Si–N bonds", "notes_on_the_results": {"doubts": ["At 400 °C its product mostly falls back."]}}]}}, "inhibitor_layers": {"TiN(100)": {"form": "a layer of C₆H₆N from aniline, held by N–Ti bonds (aniline → C₆H₆N* + ½ H₂)", "doubts": ["Some of these results are doubtful; see the notes after them."], "molecules_in_the_cell": 8, "height_Å": 6.5, "bonds_to_the_face": {"N–Ti": {"for_each_molecule": 1.0, "mean_Å": 1.97}}, "share_of_the_face_hidden_from_above": 0.92, "widest_opening_from_above_Å": 0.9, "widest_opening_with_one_missing_Å": 2.0, "energy_of_adding_the_first_eV": {"r²SCAN+rVV10": -1.27, "rev-vdW-DF2": -0.99, "optB88-vdW": -1.19, "spread": "0.28 eV (22%)"}, "notes_on_the_results": {"doubts": ["The program warned of the cell with 4 molecules (density in vacuum).", "The program warned of the cell with 5 molecules (density in vacuum).", "The program warned of the cell with 6 molecules (density in vacuum).", "The program warned of the cell with 7 molecules (density in vacuum).", "The program warned of the cell with 8 molecules (density in vacuum).", "The program warned of the cell with 9 molecules (density in vacuum).", "The program warned of the layer with a hole (density in vacuum)."]}}, "Si₃N₄": {"no_layer": "No layer was built, since by r²SCAN+rVV10 the whole molecule leaves within a second even at 100 °C, and no reaction that was found would leave a lasting product within an hour at 1 kPa and up to 400 °C."}}, "precursor_on_a_full_layer": {"TiN(100)": {"cell": "1.78 nm², with 264 atoms in the slab and its layer, 2×2 k-points and a cutoff of 510 eV", "whole_molecule": {"held_by": "no bond or hydrogen bond, going by distances", "shortest_distances_Å": {"its Cl to an inhibitor's H": 2.83}, "bader_charge_of_the_bound_molecule_e": 0.0, "binding_energy_eV": {"r²SCAN+rVV10": -0.4, "rev-vdW-DF2": -0.36, "optB88-vdW": -0.55, "spread": "0.19 eV (48%)"}, "vibrations": "estimated", "desorption": {"log10_rate_constant_per_second": {"r²SCAN+rVV10": ["at once", "at once", "at once"], "rev-vdW-DF2": ["at once", "at once", "at once"], "optB88-vdW": [13.0, "at once", "at once"]}}}, "fastest_reaction_by_r²SCAN+rVV10_at_400_C": {"equation": "[C₆H₆N]* + Si₂Cl₆ → Cl* + [C₆H₆N]Si(SiCl₃)Cl₂, where the inhibitor's group is in square brackets", "doubts": ["Its way in between the inhibitors wasn't followed all the way from the gas, and may have a higher point.", "Some of these results are doubtful; see the notes after them."], "sort": "an attack at the N that anchors the inhibitor, with a ligand going to the face's Ti", "lengths_at_its_top_Å": {"Si–Cl, parting": 2.12, "Si–N, forming": 2.56, "Cl–Ti, forming": 3.14}, "reaction_energy_with_the_by_product_in_the_gas_eV": {"r²SCAN+rVV10": -0.14, "rev-vdW-DF2": -0.13, "optB88-vdW": -0.01, "spread": "0.13 eV (93%)"}, "vibrations": "estimated", "log10_prefactor_per_second_at_400_C": 11.8, "notes_on_the_results": {"doubts": ["The surface without what leaves was built afresh from the undisturbed layer, which gave a lower form than the search's own. No path to that form was searched.", "In that form its ligand is on a like atom near the one that its path reached.", "Other bonds changed too, or an inhibitor was pushed up, and the energies include that."]}}, "other_reactions": [{"equation": "Si₂Cl₆ → SiCl₃* + SiCl₃*", "doubts": ["Its way in between the inhibitors wasn't followed all the way from the gas, and may have a higher point.", "Some of these results are doubtful; see the notes after them."], "notes_on_the_results": {"doubts": ["At 400 °C its product mostly falls back.", "Its product has a SiCl₃ with no bond to the face or the layer. Whether that would stay wasn't calculated.", "The search moved inhibitors by up to 2.7 Å across the face, and the energies include that. No barrier to those moves was calculated, so the layer may block more than this shows.", "Other bonds changed too, or an inhibitor was pushed up, and the energies include that."]}}]}}, "precursor_on_a_layer_with_one_molecule_missing": {"TiN(100)": {"cell": "1.78 nm², with 251 atoms in the slab and its layer, 2×2 k-points and a cutoff of 510 eV", "doubts": ["Some of these results are doubtful; see the notes after them."], "not_searched": ["The products of scission of its Si–SiCl₃ bond didn't keep their bonds as DFT relaxed them."], "whole_molecule": {"held_by": "no bond or hydrogen bond, going by distances", "shortest_distances_Å": {"its Cl to an inhibitor's H": 3.0}, "height_of_its_Si_above_the_undisturbed_layer's_highest_heavy_atom_Å": 2.8, "bader_charge_of_the_bound_molecule_e": -0.01, "binding_energy_eV": {"r²SCAN+rVV10": -0.55, "rev-vdW-DF2": -0.49, "optB88-vdW": -0.73, "spread": "0.24 eV (44%)"}, "vibrations": "estimated", "desorption": {"log10_rate_constant_per_second": {"r²SCAN+rVV10": [13.0, "at once", "at once"], "rev-vdW-DF2": ["at once", "at once", "at once"], "optB88-vdW": [11.2, 12.5, "at once"]}}}, "notes_on_the_results": {"doubts": ["The whole precursor also has a lower state between the inhibitors. In r²SCAN+rVV10 it lies at -1.26 eV from the gas, and a held structure on that way in at -0.01. The rates don't wait in it, and so may be too high where it's cool."]}}}, "comparison": {"about": "These are calculated steps on ideal slabs, and no forecast of whether or where a film grows, even where the methods agree. A rule that we built on such steps called 22 of 50 published cases of selective deposition rightly (44%), where always saying “no selectivity” gets 25. What follows comes from the same states as the rates above. The precursor's uptake is how often an empty site gains it for at least a second. Where the bound molecule stays that long, every collision is assumed to count, less any that a calculated saddle before that state turns back. Otherwise it's the collisions times the chance of its likeliest reaction that leaves its central atom there. It has a range where a product can fall back or carry that atom off, or where the whole molecule, if it ignored its neighbours, would fill most sites but leaves within a second, as the further step that uses that state up takes a second or no time. Where r²SCAN+rVV10 has a by-product leave within that second, its calculated exit is the further step, and gives no range. By our own criterion the inhibitor stays where a lone molecule takes the layer's form within 100 s at 100 Pa, and then can't return to the gas within a second. A form that loses an H to a metal, or an acidic one to a bare metallic nitride's N or a metal's adsorbed O (whose hop to the metal is assumed), stays instead unless it's over 0.2 eV uphill in free energy, with that H adsorbed or gone as H₂ at 0.1 Pa, and always where we lack the H's energy. The layer is then taken to be complete, unless heat removes one of its molecules, or takes one over the top of a scission on a metal (other than a β hydrogen's), within a second, which may only thin it, and the precursor then has no rate. Nor has it where a form that wouldn't last crosses such a top, or loses one of two fragments other than H, sooner than it returns to the gas. Otherwise, where no form stays the surface is taken to be clean, though a few molecules may still break there, and where only another form does, whose layer wasn't calculated, the precursor has no rate. A layer is full by our own cut-off on what a further molecule gains, and a missing molecule's site is as it was before the inhibitor came. Further bonds, cross-links and reactions of a molecule's leftover ligands are left out, and only a few sorts of loss were searched. A form that has given off a by-product is assumed not to return, though on a hydroxylated oxide it might, by taking a neighbouring OH's proton.", "the_inhibitor's_fate": {"TiN(100)": {"note": "These leave out its decomposition, which has no calculated rate.", "r²SCAN+rVV10": ["stays unless it decomposes", "stays unless it decomposes", "stays unless it decomposes"], "rev-vdW-DF2": ["stays unless it decomposes", "stays unless it decomposes", "stays but may not fill its layer"], "optB88-vdW": ["stays unless it decomposes", "stays unless it decomposes", "stays unless it decomposes"]}, "Si₃N₄": {"r²SCAN+rVV10": ["reacts too slowly to stay", "reacts too slowly to stay", "reacts too slowly to stay"], "rev-vdW-DF2": ["reacts too slowly to stay", "reacts too slowly to stay", "reacts too slowly to stay"], "optB88-vdW": ["reacts too slowly to stay", "reacts too slowly to stay", "reacts too slowly to stay"], "HSE06-D3(BJ)": ["reacts too slowly to stay", "reacts too slowly to stay", "reacts too slowly to stay"], "ωB97M-V": ["reacts too slowly to stay", "reacts too slowly to stay", "reacts too slowly to stay"]}}, "log10_of_the_precursor's_uptake_on_TiN(100)_over_that_on_Si₃N₄": {"without the inhibitor": {"r²SCAN+rVV10": [1.7, 2.7, 3.4], "rev-vdW-DF2": [2.5, 3.4], "optB88-vdW": [0.9, 2.1, 2.7]}}, "at_400_C": {"the inhibitor": "By r²SCAN+rVV10, on TiN(100) the inhibitor stays unless it decomposes, and on Si₃N₄ it reacts too slowly to stay. On TiN(100) the layer's form lasts only if the H that it loses is carried off. On TiN(100) no rate is given for the layer's loss by heat or NH₃.", "without the inhibitor": "By r²SCAN+rVV10, on TiN(100) the precursor binds by 3.1 eV and stays, and is assumed to be taken up at every collision, which is an upper limit, as any barrier on its way in is left out. On TiN(100) its bound state already has a bond far longer than in the gas, and so is partly reacted. On Si₃N₄ the precursor is taken up by reacting (N–H* + Si₂Cl₆ → N–Si(SiCl₃)Cl₂* + HCl), at about 10^1 s⁻¹. On Si₃N₄ part of that reaction's way has no calculated top, so the rate may be too high. Its calculated uptake is at least tenfold faster on TiN(100) by all 3 methods. It's over 1 s⁻¹ on both by all 3 methods."}}, "run_times": {"about": "Measured hours of all the calculations that this pair draws on, most of which other records share. A card is a GPU.", "programs": ["dft", "dft", "PET-MAD-S 1.6.0", "simple-dftd3 1.7"], "r²SCAN+rVV10": {"core_hours": 1083.8}, "rev-vdW-DF2": {"core_hours": 162.5}, "optB88-vdW": {"core_hours": 229.95}, "HSE06-D3(BJ)": {"core_hours": 0.18, "card_hours": 0.09}, "ωB97M-V": {"core_hours": 0.5, "card_hours": 0.16}, "searches, and other runs": {"core_hours": 719.83, "card_hours": 0.27}}}